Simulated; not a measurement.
{"material": "amorphous SiO₂/largely crystalline HfO₂ with an oxide layer of 75% Eu and 25% Ga", "family": "dipole layers between amorphous silica and largely crystalline hafnia", "design": {"dopant": "Ga", "codopant": "Eu", "share": 75}, "added_cations_1e14_per_cm2": {"Eu": 5.44, "Ga": 1.81}, "method": "Learned potentials made this structure. NEP89 quenched the two films, and PET-MAD relaxed them, and then, with every mass set to 25 u, melted the middle of the stack at 5000 K, held it at 3200 K for 4.5 ps, cooled it to 1400 K in 9 ps and then to 100 K, and relaxed it. r²SCAN in VASP at 420 eV (PAW, Γ point, dipole correction) then relaxed it for up to 12 steps, towards 0.12 eV/Å. Atoms tagged 0 stayed where the potentials put them, and those tagged 2 moved as one body. A threshold shift is the vacuum step of a blank, which is the same stack with a layer of HfO₂, less this stack's. The learned potential is poor for open 4f shells, so it melted Y in place of Eu, and only the DFT relaxation tells the two apart. There Eu is trivalent, with its 4f electrons held in the core, so their levels are left out of the gap. Our DFT code has no PAW file of Eu, Gd or Yb with 4f in the core, so VASP calculated these cells. The undoped ones are our DFT code's.", "check_against_measurements": "This method missed its check: for six elements, differences between mean shifts were 0.32 V off, where 0.25 was allowed and predicting no change gives 0.44. That supports a large change's direction, and not its size. The other quantities are unchecked. No measured shift was compared for Eu. No measured shift was compared for Ga.", "limits": "There is no silicon channel, gate metal or fixed charge, and the layer was put at the interface by hand. The potentials have no explicit long-range electrostatics. PET-MAD's energies favour large dipoles more than r²SCAN's do, so it probably exaggerates differences between layers. The slab's free faces can set its gap. The melt's height is fixed by an assumed volume for each oxide, which the added thickness mostly repeats.", "note": "This is one small glass. Its step scatters from glass to glass by 0.6 to 1.2 V, depending on the layer, so only the mean of many is a prediction. A state's shares are of its weight inside VASP's PAW spheres, and another division would give other shares.", "zero_of_the_shifts": "The blank only adds HfO₂ to HfO₂, which should shift nothing, yet its vacuum step lies 0.26 ± 0.05 V from that of the stack with no layer, for an unknown cause. So the zero of these shifts is unsure by about that much, and those from the blank were mostly more negative than the measured ones.", "threshold_shift_of_all_cells_V": {"mean": -0.338, "standard_error": 0.074, "cells": 128, "mean_from_the_stack_with_no_layer": -0.073}, "r2SCAN": {"vacuum_step_hafnia_less_silica_eV": -1.732, "slab_gap_eV": 3.987, "highest_filled_state_shares": {"Si": 0.01, "O": 0.89, "Hf": 0.02, "Eu": 0.08, "Ga": 0.0}, "lowest_empty_state_shares": {"Si": 0.0, "O": 0.15, "Hf": 0.85, "Eu": 0.0, "Ga": 0.0}, "threshold_shift_V": 0.313, "largest_force_left_eV_per_angstrom": 0.098, "dopants": {"Eu": {"effective_coordination_number": 4.87, "oxygen_bond_angstrom": 2.28, "share_of_its_oxygens_on_Si": 0.6, "share_of_its_oxygens_on_Hf": 0.48}, "Ga": {"effective_coordination_number": 3.97, "oxygen_bond_angstrom": 1.866, "share_of_its_oxygens_on_Si": 0.75, "share_of_its_oxygens_on_Hf": 0.0}}, "Si_O_Si_bridges": 37, "oxygens_on_one_Si": 22, "O_O_bonds": 0}, "structure_from_the_learned_potentials": {"cell_angstrom": [10.5, 10.5, 29.0], "elements": "Si O O Si Si Si Si O O Si Si O Si O O O O O O Si O O Si O O O O Si O Si O Si O O O O O O Si O O O Si O Si O Si Si O Si O Si Si O O Si O O O O O O O Si O Si O O O O O O O O O Hf Hf Hf O O O Hf O Hf O Hf O Hf Hf Hf O O O Hf O O Hf Hf O O Hf Hf O O O Hf O O Hf O O Hf O O O O O Hf Hf O O Hf O O Hf O O Hf Hf O O O O O O O O O O O Hf O O O Eu O O O Ga O Ga Eu O O O O O Eu O O Eu Eu Eu O", "tags": "00011000001101010111011001100101111101110100111110001101111001001010101012121222221222212211211211212121112211121121212211221222211121121121112211111111111111111111", "positions_angstrom": [[0.76, 0.581, 5.818], [4.452, 4.374, 7.984], [8.65, 3.185, 6.707], [1.847, 4.723, 11.811], [0.291, 8.488, 9.72], [4.683, 7.5, 6.517], [5.706, 1.906, 5.91], [0.191, 9.733, 6.524], [2.17, 0.05, 5.165], [8.631, 1.666, 6.118], [6.78, 6.599, 10.728], [6.732, 3.819, 13.582], [9.533, 9.768, 7.667], [9.265, 6.828, 15.202], [4.379, 6.017, 5.904], [0.94, 8.658, 11.248], [1.183, 1.844, 6.743], [8.141, 1.425, 12.929], [10.007, 7.136, 9.656], [3.877, 9.823, 16.452], [5.341, 3.475, 5.645], [5.75, 10.04, 9.178], [6.536, 3.844, 11.954], [3.704, 10.429, 7.42], [3.813, 7.754, 7.873], [1.709, 3.67, 13.013], [6.194, 6.142, 16.526], [9.352, 4.511, 7.31], [2.787, 3.875, 6.007], [9.29, 7.55, 16.636], [4.206, 8.718, 5.527], [5.287, 7.119, 15.57], [10.069, 9.834, 9.2], [2.999, 9.899, 17.928], [5.62, 10.235, 18.485], [6.103, 8.053, 11.066], [7.197, 1.58, 5.367], [3.839, 6.498, 15.291], [3.109, 4.458, 9.047], [5.963, 5.308, 11.315], [8.646, 0.603, 7.36], [3.024, 4.357, 10.7], [1.56, 3.396, 6.954], [2.054, 3.38, 8.499], [2.782, 7.42, 8.992], [8.015, 8.471, 17.042], [2.279, 7.772, 11.815], [4.415, 1.437, 11.301], [2.519, 8.755, 13.049], [7.62, 7.162, 7.666], [9.89, 1.242, 5.124], [4.726, 0.668, 8.45], [6.218, 9.66, 10.709], [0.313, 4.705, 11.23], [8.622, 8.436, 7.663], [8.728, 0.056, 12.317], [7.097, 6.635, 9.134], [4.058, 1.452, 9.69], [5.36, 2.723, 11.606], [9.582, 4.357, 8.907], [0.354, 4.46, 6.675], [3.274, 7.666, 10.543], [4.675, 0.869, 5.19], [4.265, 4.461, 6.359], [7.773, 9.996, 11.109], [3.661, 10.243, 5.795], [2.379, 5.886, 8.81], [8.454, 5.859, 7.082], [8.24, 6.473, 11.496], [5.608, 1.663, 7.527], [5.251, 0.065, 11.642], [6.298, 7.531, 6.779], [2.282, 5.122, 19.844], [6.592, 1.597, 23.873], [7.861, 1.553, 15.896], [5.154, 1.596, 22.348], [6.204, 8.302, 18.375], [10.409, 5.091, 22.343], [6.266, 10.345, 22.061], [9.037, 5.09, 23.812], [3.74, 6.851, 21.868], [10.404, 1.595, 22.344], [8.009, 3.671, 11.268], [5.152, 8.597, 22.353], [3.738, 10.349, 21.865], [7.739, 10.344, 23.445], [8.998, 3.336, 21.86], [3.367, 6.86, 19.823], [7.742, 6.844, 23.446], [7.743, 3.341, 23.443], [2.448, 8.712, 20.061], [9.69, 6.572, 17.917], [3.781, 8.601, 23.825], [0.929, 5.098, 18.232], [7.35, 3.86, 18.495], [8.992, 6.846, 21.861], [3.977, 10.362, 19.751], [8.951, 10.381, 19.764], [1.34, 8.596, 23.873], [7.85, 1.391, 19.156], [2.489, 6.846, 23.45], [8.754, 3.238, 19.687], [6.275, 3.344, 22.052], [10.178, 1.652, 20.236], [9.865, 5.154, 20.149], [3.57, 3.291, 19.661], [1.026, 3.343, 22.052], [6.598, 5.092, 23.873], [0.902, 1.834, 18.46], [4.569, 0.741, 16.235], [0.71, 1.617, 16.499], [2.491, 3.344, 23.447], [4.784, 3.395, 18.034], [10.356, 10.445, 18.257], [1.018, 6.846, 22.059], [4.988, 8.526, 20.239], [1.016, 10.347, 22.059], [8.862, 6.966, 19.778], [2.487, 10.347, 23.449], [9.033, 8.596, 23.816], [7.077, 6.488, 19.185], [1.52, 0.024, 12.596], [3.782, 1.596, 23.822], [3.747, 3.342, 21.864], [5.83, 5.136, 18.256], [6.267, 6.847, 22.062], [1.346, 5.093, 23.873], [10.403, 8.596, 22.345], [5.158, 5.093, 22.349], [10.107, 3.422, 18.26], [7.748, 8.815, 19.719], [10.281, 8.538, 20.077], [8.989, 10.346, 21.859], [4.851, 5.017, 20.181], [4.908, 1.667, 20.236], [6.593, 8.595, 23.876], [2.474, 1.406, 19.657], [6.13, 7.5, 14.258], [1.34, 1.599, 23.874], [4.628, 6.884, 18.341], [1.243, 8.854, 18.485], [10.196, 0.581, 11.692], [3.786, 5.095, 23.818], [9.032, 1.59, 23.818], [1.056, 3.268, 15.116], [0.135, 8.545, 16.5], [2.691, 9.179, 15.6], [2.131, 3.41, 18.098], [7.864, 2.618, 14.411], [1.871, 7.01, 18.117], [9.451, 5.528, 10.266], [9.826, 2.85, 12.105], [1.567, 8.415, 8.736], [8.966, 9.447, 13.485], [2.975, 1.227, 12.038], [9.597, 3.324, 14.214], [2.021, 6.277, 12.398], [1.911, 7.204, 15.341], [0.754, 0.798, 14.137], [5.095, 8.595, 16.467], [6.182, 1.662, 17.521], [9.823, 0.168, 15.761], [8.053, 7.417, 13.578], [1.152, 5.168, 16.21]]}, "structure_after_r2SCAN": {"cell_angstrom": [10.5, 10.5, 29.0], "elements": "Si O O Si Si Si Si O O Si Si O Si O O O O O O Si O O Si O O O O Si O Si O Si O O O O O O Si O O O Si O Si O Si Si O Si O Si Si O O Si O O O O O O O Si O Si O O O O O O O O O Hf Hf Hf O O O Hf O Hf O Hf O Hf Hf Hf O O O Hf O O Hf Hf O O Hf Hf O O O Hf O O Hf O O Hf O O O O O Hf Hf O O Hf O O Hf O O Hf Hf O O O O O O O O O O O Hf O O O Eu O O O Ga O Ga Eu O O O O O Eu O O Eu Eu Eu O", "tags": "00011000001101010111011001100101111101110100111110001101111001001010101012121222221222212211211211212121112211121121212211221222211121121121112211111111111111111111", "positions_angstrom": [[0.76, 0.581, 5.818], [4.452, 4.374, 7.984], [8.65, 3.185, 6.707], [1.94, 4.841, 11.756], [0.249, 8.462, 9.708], [4.683, 7.5, 6.517], [5.706, 1.906, 5.91], [0.191, 9.733, 6.524], [2.17, 0.05, 5.165], [8.631, 1.666, 6.118], [6.79, 6.707, 10.723], [6.671, 4.001, 13.512], [9.533, 9.768, 7.667], [9.608, 7.334, 15.22], [4.379, 6.017, 5.904], [0.922, 8.696, 11.216], [1.183, 1.844, 6.743], [8.342, 1.562, 13.038], [9.942, 7.127, 9.683], [4.1, 10.579, 16.289], [5.341, 3.475, 5.645], [5.77, 10.09, 9.191], [6.566, 3.978, 11.876], [3.704, 10.429, 7.42], [3.813, 7.754, 7.873], [1.784, 3.843, 13.002], [6.545, 7.026, 16.516], [9.352, 4.511, 7.31], [2.787, 3.875, 6.007], [9.601, 8.206, 16.56], [4.206, 8.718, 5.527], [5.544, 7.88, 15.514], [10.052, 9.827, 9.199], [3.23, 10.53, 17.77], [5.863, 10.93, 18.405], [6.153, 8.168, 11.055], [7.197, 1.58, 5.367], [4.136, 7.156, 15.329], [3.126, 4.456, 9.04], [5.95, 5.409, 11.25], [8.646, 0.603, 7.36], [3.108, 4.364, 10.689], [1.56, 3.396, 6.954], [2.054, 3.38, 8.499], [2.774, 7.446, 8.986], [8.363, 9.22, 16.864], [2.273, 7.879, 11.77], [4.443, 1.537, 11.269], [2.462, 8.852, 13.038], [7.62, 7.162, 7.666], [9.89, 1.242, 5.124], [4.726, 0.668, 8.45], [6.245, 9.771, 10.733], [0.425, 4.827, 11.154], [8.622, 8.436, 7.663], [8.846, 0.216, 12.269], [7.088, 6.677, 9.131], [4.062, 1.493, 9.666], [5.45, 2.798, 11.51], [9.582, 4.357, 8.907], [0.354, 4.46, 6.675], [3.288, 7.816, 10.509], [4.675, 0.869, 5.19], [4.265, 4.461, 6.359], [7.778, 10.187, 11.148], [3.661, 10.243, 5.795], [2.407, 5.898, 8.855], [8.454, 5.859, 7.082], [8.228, 6.56, 11.508], [5.608, 1.663, 7.527], [5.246, 0.159, 11.647], [6.298, 7.531, 6.779], [2.587, 5.832, 19.782], [6.879, 2.343, 23.752], [8.003, 2.087, 15.93], [5.441, 2.342, 22.226], [6.471, 9.024, 18.24], [10.697, 5.837, 22.222], [6.554, 11.091, 21.939], [9.324, 5.836, 23.69], [4.028, 7.597, 21.746], [10.691, 2.342, 22.223], [8.106, 3.854, 11.295], [5.439, 9.343, 22.232], [4.026, 11.095, 21.744], [8.027, 11.09, 23.324], [9.286, 4.082, 21.738], [3.637, 7.605, 19.726], [8.029, 7.59, 23.324], [8.03, 4.087, 23.322], [2.728, 9.472, 19.976], [9.956, 7.294, 17.893], [4.068, 9.347, 23.704], [1.184, 5.821, 18.216], [7.609, 4.622, 18.453], [9.279, 7.592, 21.739], [4.223, 11.069, 19.626], [9.229, 11.127, 19.675], [1.627, 9.342, 23.751], [8.137, 2.15, 19.135], [2.777, 7.592, 23.328], [9.052, 3.978, 19.578], [6.562, 4.09, 21.931], [10.489, 2.397, 20.119], [10.166, 5.882, 20.04], [3.827, 4.037, 19.553], [1.313, 4.09, 21.931], [6.885, 5.838, 23.752], [1.169, 2.533, 18.333], [4.775, 1.514, 16.18], [0.946, 2.226, 16.395], [2.778, 4.09, 23.325], [4.997, 4.232, 17.93], [10.608, 11.137, 18.185], [1.306, 7.592, 21.938], [5.263, 9.247, 20.134], [1.304, 11.093, 21.938], [9.117, 7.722, 19.697], [2.774, 11.093, 23.328], [9.32, 9.342, 23.694], [7.334, 7.255, 19.125], [1.538, 0.194, 12.604], [4.069, 2.342, 23.7], [4.035, 4.088, 21.742], [6.104, 5.906, 18.196], [6.554, 7.593, 21.94], [1.633, 5.839, 23.751], [10.691, 9.342, 22.224], [5.446, 5.839, 22.227], [10.361, 4.124, 18.113], [8.052, 9.567, 19.517], [10.548, 9.274, 20.02], [9.276, 11.092, 21.737], [5.143, 5.77, 20.08], [5.173, 2.406, 20.093], [6.88, 9.341, 23.754], [2.767, 2.096, 19.481], [6.324, 8.17, 14.146], [1.627, 2.345, 23.752], [4.883, 7.63, 18.241], [1.492, 9.56, 18.429], [10.288, 0.705, 11.571], [4.073, 5.841, 23.696], [9.32, 2.337, 23.697], [1.118, 3.988, 15.14], [0.462, 9.185, 16.45], [2.995, 9.987, 15.299], [2.358, 4.132, 18.044], [7.92, 2.95, 14.33], [2.121, 7.716, 18.134], [9.383, 5.488, 10.296], [10.06, 2.961, 12.161], [1.509, 8.363, 8.7], [9.229, 9.589, 13.361], [2.987, 1.353, 11.996], [9.615, 3.758, 14.186], [2.13, 6.376, 12.349], [2.169, 7.896, 15.248], [0.725, 1.198, 13.965], [5.341, 9.366, 16.35], [6.385, 2.422, 17.528], [9.906, 0.743, 15.734], [8.253, 7.607, 13.56], [1.382, 5.904, 16.217]]}, "run_times": ["melt and quench of 2 cells with the learned potential PET-MAD, 64 runs (164 atoms): 2,820 to 4,438 s each on 4 vCPUs (AMD EPYC, Intel Xeon).", "r²SCAN relaxation in VASP, 128 runs (164 atoms): 998 to 4,667 s each on 16 vCPUs (AMD EPYC, Intel Xeon).", "HSE06 single point in VASP, 4 runs (164 atoms): 1,735 to 1,908 s each on 16 vCPUs (AMD EPYC, Intel Xeon)."]}